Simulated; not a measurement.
{"formula": "VNi2", "space_group": "Immm", "property": "shifts of the vibrations at Γ with pressure", "method": {"name": "harmonic modes at Γ, from force constants by perturbation theory in r²SCAN, in cells with 2% less and more volume, with the shape and atoms relaxed", "program": "The DFT code, with our own scripts for the modes and their slopes", "known_error": "In our only test on a metal, Sb, the slope was nearly twice the measured one, while in 14 insulators without moments, half of 62 measured slopes, all under 10 cm⁻¹ per GPa, were met within 0.4."}, "notes": ["A Grüneisen parameter is −d ln ν/d ln V, and a slope is that times the frequency over the bulk modulus, both at zero pressure and 0 K.", "In our tests, two codes' Grüneisen parameters differed by up to 0.15 for lines above 170 cm⁻¹, and mostly by up to 0.4 for those from 90 to 150, and none under 90 was compared.", "The k-points can move a metal's low modes far: in our tests a denser mesh raised one by half in one metal, and made a large imaginary one real in another."], "caution": "Some of these results are doubtful; see the notes after them.", "values": {"highest_mode_slope_cm-1_per_GPa": 2.4, "highest_mode_gruneisen_parameter": 1.99, "least_gruneisen_parameter_of_modes_from_50_cm-1": 1.47, "modes": [{"frequency_cm-1": 189, "symmetry": "B3u", "allowed_in": "infrared", "gruneisen_parameter": 1.47, "slope_cm-1_per_GPa": 1.2, "kinetic_energy_and_motion": "V 70%, Ni 30%"}, {"frequency_cm-1": 190, "symmetry": "B2g", "allowed_in": "Raman", "gruneisen_parameter": 1.61, "slope_cm-1_per_GPa": 1.3, "kinetic_energy_and_motion": "Ni 100%"}, {"frequency_cm-1": 261, "symmetry": "B3g", "allowed_in": "Raman", "gruneisen_parameter": 2.19, "slope_cm-1_per_GPa": 2.4, "kinetic_energy_and_motion": "Ni 100%"}, {"frequency_cm-1": 263, "symmetry": "Ag", "allowed_in": "Raman", "gruneisen_parameter": 1.95, "slope_cm-1_per_GPa": 2.2, "kinetic_energy_and_motion": "Ni 100%"}, {"frequency_cm-1": 276, "symmetry": "B1u", "allowed_in": "infrared", "gruneisen_parameter": 2.15, "slope_cm-1_per_GPa": 2.5, "kinetic_energy_and_motion": "V 70%, Ni 30%"}, {"frequency_cm-1": 280, "symmetry": "B2u", "allowed_in": "infrared", "gruneisen_parameter": 1.99, "slope_cm-1_per_GPa": 2.4, "kinetic_energy_and_motion": "V 70%, Ni 30%"}], "bulk_modulus_GPa": 234, "percent_change_of_axes_for_1_percent_of_volume": {"a": 0.39, "b": 0.26, "c": 0.35}}, "structure": {"cell": {"a": 2.501, "b": 3.534, "c": 7.535}, "sites": [["V", "2a", 0, 0, 0], ["Ni", "4i", 0, 0, 0.3318]], "relaxed_in": "r²SCAN", "starting_structure": "a measured one from the Crystallography Open Database"}, "ground_state": {"method": "r²SCAN", "program": "dft", "energy_above_hull_meV_per_atom": 0, "magnetic_order": "none"}, "notes_on_the_results": {"notes": ["If it's really a metal, free electrons largely hide the infrared lines.", "A separate calculation of its harmonic spectrum, by frozen waves, found no imaginary mode at its own wavevectors."]}, "run_times": {"this_property": ["r²SCAN relaxation in a fixed cell, 8 runs (3 atoms, 6,561 k-points): from 7 s (1 step) to 51 s (3 steps) on 16 vCPUs, summing to 2.6 min.", "r²SCAN DFPT Γ-point phonons with their ground state, 3 runs (3 atoms, 6,561 k-points): 3.4 to 6.6 min each on 16 vCPUs, summing to 16 min.", "Together these used 5.0 vCPU-hours."]}}